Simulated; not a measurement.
{"formula": "Ba3Pd2Ag3", "space_group": "Cmcm", "property": "electric field gradients and quadrupole couplings", "method": {"name": "r²SCAN", "program": "our DFT code", "known_error": "In our tests on 74 crystals, 83 quadrupole couplings of various elements lay typically 10% from the measured ones, and within 25% four times in five, though small ones can be far off."}, "notes": ["The gradients are for atoms at rest. Vzz is the tensor's principal value of largest size. A coupling is the size of eQVzz/h, for the isotope's tabulated quadrupole moment Q (Stone, IAEA, INDC(NDS)-0833, 2021). A site's number counts its element's sites in the structure's order.", "The gradient at Pd is what is left of large parts that cancel. In our repeats of gradients over 0.3 × 10²¹ V/m² that passed our other checks, our DFT code's and VASP's sizes differed by over a quarter at 3 of 36 sites of Pd and 12 of 55 of Pt."], "caution": "Some of these results are doubtful; see the notes after them.", "values": {"sites": {"Ba1": {"Vzz_1e21_V_per_m2": -6.02, "asymmetry": 0.49, "Vzz_axis": "along c (towards a neighbouring Ag)", "isotope": "137Ba", "quadrupole_coupling_size_MHz": 34.4, "highest_NQR_line_MHz": 17.9}, "Ba2": {"Vzz_1e21_V_per_m2": -5.41, "asymmetry": 0.6, "Vzz_axis": "at 44° to its shortest bond (to Pd)", "isotope": "137Ba", "quadrupole_coupling_size_MHz": 30.9, "highest_NQR_line_MHz": 16.3}, "Pd": {"Vzz_1e21_V_per_m2": 7.91, "asymmetry": 0.46, "isotope": "105Pd", "quadrupole_coupling_size_MHz": 126, "highest_NQR_line_MHz": 36.4}, "Ag1": {"Vzz_1e21_V_per_m2": -9.23, "asymmetry": 0.72}, "Ag2": {"Vzz_1e21_V_per_m2": 12.6, "asymmetry": 0.13}}}, "structure": {"cell": {"a": 4.617, "b": 11.976, "c": 17.292}, "sites": [["Ba", "4c", 0, 0.0923, 0.25], ["Ba", "8f", 0, 0.3656, 0.0872], ["Pd", "8f", 0, 0.3356, 0.6194], ["Ag", "4c", 0, 0.8, 0.25], ["Ag", "8f", 0, 0.0819, 0.0558]], "relaxed_in": "r²SCAN", "starting_structure": "a calculated one from the Alexandria database"}, "ground_state": {"method": "r²SCAN", "program": "our DFT code", "energy_above_hull_meV_per_atom": 30, "magnetic_order": "none"}, "notes_on_the_results": {"notes": ["At Pd, Ag1 and Ag2, a coarser mesh of k-points may change the gradient by up to a quarter, or by 0.04 × 10²¹ V/m² where it is small."]}, "run_times": {"this_property": ["Our DFT code, r²SCAN single point with electric field gradients, 2 runs (16 atoms): 40 s (216 k-points) and 46 s (480 k-points) on 16 vCPUs (Intel Xeon)."]}}